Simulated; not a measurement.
{"formula": "Cu3(TeO3)2I2", "space_group": "C2/m", "property": "refractive index and optical absorption", "method": {"name": "r²SCAN+rVV10 by independent particles, moved to HSE06's gap, without excitons, local fields, phonons or spin–orbit coupling", "program": "dft", "known_error": "We have no test on magnets, and in our tests on 54 other crystals with direct gaps over 1.2 eV, it missed the refractive index measured below the gap by 3% on average."}, "notes": ["The onsets share the error of HSE06's gap. In our tests on nine magnetic oxides of copper, HSE06's gap was always wider than the measured one, by 1.4 eV on average.", "The remaining notes are on the crystal's structure and ground state.", "r²SCAN binds monovalent Cu in oxides too weakly against divalent Cu and the metal, by about 0.1 eV for each Cu atom in our test against measurement. So it makes Cu₂O unstable against CuO and Cu, though the real one is stable. r²SCAN binds monovalent Cu in halides too weakly against divalent Cu and the metal, by 0.3 to 0.5 eV for each Cu atom in our tests against measurement. So it makes the real CuCl, CuBr and CuI unstable, and halides with less Cu too stable.", "Without a U, the gap in r²SCAN+rVV10 of a compound with moments on an open d shell can be several times too narrow.", "r²SCAN+rVV10 can choose the wrong magnetic order, or give one to a crystal that really has none."], "values": {"refractive_index_at_long_wavelengths": 2.24, "electronic_permittivity": 5.03, "refractive_index_at_589_nm": 2.41, "refractive_index_at_589_nm_by_polarisation": {"at 44° from a": 2.01, "at 29° from c": 2.5, "along b": 2.67}, "birefringence_at_long_wavelengths": 0.499, "birefringence_at_589_nm": 0.664, "abbe_number": null, "onset_of_direct_absorption_at_1_per_μm_eV": 2.82, "onset_above_band_gap_eV": 0.25, "onset_of_direct_absorption_at_10_per_μm_eV": 2.9, "direct_absorption_at_589_nm_per_μm": 0, "efficiency_of_an_ideal_solar_cell_0.5_μm_thick_by_direct_absorption_percent": 6.4}, "structure": {"cell": {"a": 9.317, "b": 6.278, "c": 8.771, "beta": 105.41}, "sites": [["Cu", "2a", 0, 0, 0], ["Cu", "4i", 0.406, 0, 0.1218], ["Te", "4i", 0.1703, 0, 0.7578], ["I", "4i", 0.2804, 0, 0.359], ["O", "4i", 0.3648, 0, 0.881], ["O", "8j", 0.0893, 0.1962, 0.882]], "relaxed_in": "r²SCAN+rVV10", "starting_structure": "a calculated one, made by putting other elements into a structure from the Materials Project or the Crystallography Open Database and relaxing it with the learned potential PET-OMat"}, "ground_state": {"method": "r²SCAN+rVV10", "program": "dft", "energy_above_hull_meV_per_atom": 13, "magnetic_order": "antiferromagnetic"}, "notes_on_the_results": {"notes": ["Every transition is moved up by 1.84 eV, which makes the least direct gap 2.72 eV, as in HSE06. The band gap in HSE06 is 2.57 eV, and without phonons nothing is absorbed between the two.", "The transition across r²SCAN+rVV10's least direct gap is forbidden or nearly so: its Kane energy 2|p|²/m is under 0.01 eV. No transition at that point up to 3.0 eV higher has a mean Kane energy of 1 eV.", "Some polarisation reaches 1 per μm at 2.79 eV, and at 3.02 eV all of them do, a spread of 0.23 eV. The first polarisation lies along b and the last along a, 90° apart.", "Up to 10 eV, the mean ε₂, smoothed by 0.1 eV, has peaks of 4.3 at 3.5 eV and 7.0 at 5.6 eV.", "The mean index rises by 0.1992 from 656 to 486 nm, for an Abbe number of 7.1, which doesn't count, since the crystal absorbs at or near those wavelengths.", "Sunlight (AM1.5G) offers 5.4 mA/cm² above the band gap of 2.57 eV, of which a film 500 nm thick on a mirror, with no reflection at its front, absorbs 3.1 by direct transitions. With only the radiative loss of a perfect absorber with that gap, a film's efficiency would be 6.4%. That is as uncertain as the absorption near the edge.", "The shift exceeds the gap that it corrects, so the strength of the absorption near the edge is uncertain. Where that absorption is strong, the index is uncertain too, even at long wavelengths. In a magnet one shift for all transitions is crude, and those within an ion's own shell, which colour many such crystals, are missing. Local fields would lower the index and the absorption most for light polarised perpendicular to its layers. In our tests on four layered semiconductors, that index less the one within the layers was 0.2 to 0.6 too high, so a large birefringence may be half the real one, and a small one many times too small or of the wrong sign. If p, d or f levels of Te and I form a band edge, spin–orbit coupling mixes them, which can brighten a weak or forbidden transition, though not one that parity forbids, and can shrink the spread between polarisations."]}, "run_times": {"this_property": ["HSE06 single point with band energies (26 atoms, 18 k-points, bands at 7 k-points, spin-polarised): 95 s on 32 vCPUs (Intel Xeon).", "r²SCAN+rVV10 single point with independent-particle optics (26 atoms, 90 k-points, 45-point k-mesh for the optics, 256 bands, k·p interpolation between the k-points, spin-polarised): 3.2 min on 16 vCPUs (Intel Xeon).", "r²SCAN+rVV10 single point with independent-particle optics (26 atoms, 90 k-points, 1 k-point for the optics, 36 empty bands, spin-polarised): 56 s on 16 vCPUs (Intel Xeon).", "Together these used 1.9 vCPU-hours."]}}